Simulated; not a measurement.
{"film": "Rh", "face": "Rh(100)", "precursor": "Rh(C2H4)2(acac)", "co_reactants": ["H2"], "abbreviations": {"Hacac": "acetylacetone (enol), C5H8O2", "acac": "acetylacetonate, C5H7O2"}, "about": "A calculated cycle of thermal atomic layer deposition (ALD), in growth on one face of the film itself, so it says nothing of nucleation on another material. Its values are calculated, and use a measurement only where they say so. The precursor and the process may never have been tried, and volatility wasn't calculated. * marks an adsorbed species, (g) a gas and (s) a solid. Formulas show which atoms are joined, and no multiple bonds.", "caveat": "In rev-vdW-DF2's tests of this slab with Cl, CO and an adatom, a finer k-mesh than the energies' moved an energy of adsorption by up to 0.01 eV (0.6%), a wider cell (where the site was the same) by 0.007 eV (0.4%), and more held layers by 0.02 eV (1.1%), where the percentages are of those energies' mean size.", "series": ["Thermal ALD on Rh(100) with H2, in which the metal's precursor changes", "Thermal ALD on Rh(100) from Rh(C2H4)2(acac), in which the co-reactant changes", "Thermal ALD from Rh(C2H4)2(acac) and H2, in which the film or its face changes"], "conditions": "Rh(C2H4)2(acac) at 10 Pa for 2 s, then H2 at 100 Pa for 10 s, each followed by 5 s in vacuum.", "method": {"slab": "The slab was cut from the crystal at rev-vdW-DF2's lattice (a = 3.811 Å), and is 7.6 Å thick, with its lowest 60% of atoms held. In rev-vdW-DF2 its surface energy is 14% above that of the lowest face that was tried, (111).", "dft": "Plane-wave PAW DFT in our DFT code. Each adsorbed fragment and each step was calculated alone on a slab about 11 to 14 Å wide. Learned potentials proposed poses and paths, and rev-vdW-DF2 gave the structures and the adsorbates' harmonic vibrations. r²SCAN+rVV10, optB88-vdW and RPBE are single points on those. optB88-vdW is close kin to rev-vdW-DF2, so their agreement shows little. RPBE has no dispersion, and can leave a molecule unbound on those structures, which acts as a false barrier to its landing, so its kinetics means little for bulky precursors.", "network": "The steps were listed by rule: the loss of each ligand, the scissions of small fragments, chosen transfers of H and of ligands, and the ways to volatile products. A step outside that list may be faster. A metal complex or silane that any of our cycles doses is taken only in the pose in which it lands, even where a step makes it on the face. Some have a form that is lower by 0.2 to about 2 eV, so such a step can be far too slow. A larger ligand breaks down only by the one or two routes that a rough search with the learned potential PET-MAD found easiest, and takes H in one order. That choice matters: for one Ru precursor, adding other cycles' carbon fragments cut the growth 7 to 600 times, and the precursor's own deposition thousands of times.", "rates": "Harmonic transition-state theory, on the adsorbates' own modes less a saddle's lowest, with those under 50 cm⁻¹ raised to that, and ideal gases with their full entropy. There's no tunnelling, and equivalent paths count once. Diffusion and a molecule's landing in its adsorbed state are assumed to have no barrier. An atom joins or leaves a solid, with no barrier, as a bare adatom. On a flat face a lone one usually lies well above the solid, so the last ligand may leave more easily at a real step or island. A metal atom can also do so with one of the face's O, as at a kink, and in a further run with one halogen. Either can give etching, which may or may not be real. Where DFT's layers of a compound film's own elements, or of Al or Zn, gather into islands, atoms also pass straight between those and the solids, which can speed etching as well as growth, though a step's values are a lone adatom's. Other atoms first have to leave theirs.", "simulation": "Our own mean-field rate equations, with 15 sites a nm² and nothing fitted to measurements, ran from the clean face for up to 100 cycles. Residues can go on building up for thousands, so even a growth that isn't marked as still changing may later fall, or stop. By-products never return, one with a metal, Si or B but no C or H leaves no faster than its vapour pressure in that functional allows (where it isn't also a reactant, and the calculated solids and 100 Pa of O2 can make it up; RPBE's is often many powers of ten above the others', and can give false etching), and the face keeps its structure. In a cycle, residues stay on top and block the face, and a solid that their chemical potentials favour is only noted. The precursor was also run by itself, on the steps that all its cycles on this face share, and once more with its metal's carbides, nitrides, oxides and phosphides free to grow and one atomic layer of the film within reach. Any carbon of its own can also become graphite, with no barrier, in a third such run, and in no other. In those three its own O, and its N except on a nitride, are crowded as its other fragments are. No other solid has a surface of its own, so the model can miss the growth of an oxide that ends a real window. The cycles ended sooner only where they repeated exactly, or were very slow to integrate. Any others are marked as still changing if their deposit varied by over 5% plus 0.005 atoms a nm² in the last 30, unless they swing. A swing's mean can depend on the time steps. Bare foreign adatoms that are under 1e-20 a site name no solid, unless the face also holds islands of them, or bare carbon chains.", "crowding": "A fragment's binding weakens as in DFT's layers of it, or of one with the same two or more atoms other than H, and steeply beyond the densest, which a small cell can make too sharp for a large ligand. Any other, and NH3, is raised by the layer's spreading pressure times its van der Waals footprint, and if it's volatile by at most its binding. Any attraction in DFT's layers is left out, unless single atoms gather into islands. A gas with a calculated vapour pressure counts as volatile above 1e-4 Pa, a sharp switch that can itself start or stop the growth. Only this cycle's own layers lend their curves, so another cycle on this face may crowd the same fragment differently. A molecule that may lie on top of the layer takes almost no room, so one that evaporates slowly can pile up past a layer. A metal complex's saddle is raised as its reactants are, and any other by the mean of its two sides. There are no hydrogen bonds between unlike species, so NH3 and H2O are hindered too much. In 5678 of our rev-vdW-DF2 calculations of a fragment or a saddle in a layer of another, made after this rule was chosen, the mean rise was 0.52 eV, and 0.80 eV by this rule, whose mean error was 0.50 eV (77% of the rises' mean size). 40% of those layers were of O, CO, Cl or F, and 75% on pure metals. A full layer can jam, since a step's products need their whole size in it, which can give a false lack of growth. Growth can be very sensitive to those sizes: making one residue 7% smaller cut one cycle's a hundredfold, and giving fragments that differ only in H their own sizes, in place of one, moved some onsets by over 200 K, in several functionals alike. The model also assumes that H crowds only H, that bare metal atoms crowd only each other, that a co-reactant's own O, N, halogen, Si, B, Al or Zn species crowd only each other (but for O beside a halide or oxide precursor), and that all the rest crowd each other. In DFT's layers those groups do crowd each other. The assumption stands in for a real layer's defects and for reactions on top of it, so the groups' amounts can add up to more than a real face holds. One further run has a single group. Where a layer was calculated in two cells, and its lone fragment binds more strongly in the wider one than in the narrower, that gain is left out, as is any smaller repulsion."}, "checks_against_measurements": ["This model missed our pass mark against published processes (70% of each outcome right, and temperatures within 50 K, better than guessing their median and 75% in order). So did an earlier version, whose cases guided its changes. It ran at its own doses, on flat faces, and is fitted to no case, but wasn't built blind to any. Growth counted, self-limited or not, at any temperature that the paper tried, unless one foreign solid stayed favoured. The figures are rev-vdW-DF2's. Its new cases are too few for a pass. Of 6 processes that grew the metal, it grew it in 3, but all of those are just old cases with one more dose. In 6 that grew an oxide or a nitride, it grew no metal, but nothing else either. For 7 precursors, its temperatures of decomposition were a mean 219 K from the published ones (42% of the absolute temperature; +162 K with its sign), or 120 K (23%; +40 K) if their carbon can become graphite, against 85 K for guessing their median. Many of the published ones are only upper bounds, and one is disputed. On the old cases, which are no test of the changes, it grew the metal in 19 of the 24 that did (RPBE in 4, and rev-vdW-DF2 in 2 if every adsorbate crowds every other), and wrongly in 3 of the 11 that didn't. It was off by 78 K (16%; +58 K) in 18 lowest reported temperatures of growth, against 47 K for guessing, and by 267 K (50%; +255 K) in 8 of decomposition, or 126 K (24%; +37 K) with graphite, against 86 K. Temperatures outside 50 to 650 °C count as those ends, and without graphite 9 of the 15 precursors didn't decompose below 650 °C. Most of the processes that grew the metal burn the ligands of Ru, Rh or Ir, and none confirms the model's growth from a chloride, or of a silicide or an aluminide.", "The model also missed our pass mark on published processes for Co, Cu, Ni, Pt, W and four nitrides, with no silicide or aluminide among them. They were listed beforehand, but the model was then changed after runs on closely related cycles, and a few weren't calculated. In rev-vdW-DF2 it grew the metal in 13 of 15 that did (7 if every adsorbate crowds every other, and 4 in RPBE), though two of those were only a Cu precursor's own decomposition. The count stayed at 13 until more of nitrogen's steps were added, which made it 14, but that came after these results had been seen, so the gain is no test. It grew the metal in just 2 of 12 more that had been set aside as poorer tests. It grew a conducting nitride in 2 of 10 that did, and only from 450 °C. Of 28 that gave an oxide, another nitride or nothing, it wrongly grew the conductor in 11 (4 with that crowding), and nothing in 14. With O₂ or O₃ as the only co-reactant, all 12 processes of Co, Cu, Ni and W really gave oxides, but it gave the metal in 7. It was off by a mean 122 K (23% of the absolute temperature; +89 K with its sign) in 11 lowest reported temperatures of growth, most of all on the nitrides, against 79 K for guessing their median. In 11 temperatures of decomposition, many only bounds and none on Cu or Ni, it was off by 264 K (51%; +264 K), or 135 K (26%; +84 K) with graphite, against 66 K. Those figures count as 650 °C the 2 that didn't grow below that, and the 7 that didn't decompose (1 with graphite).", "Against the tabulated enthalpies of 26 whole reactions of 12 precursors (halides, carbonyls and RuO₄), for each molecule of precursor, the mean absolute error was 1.57 eV (47% of the mean size) in rev-vdW-DF2, 1.59 (47%) in r²SCAN+rVV10, 1.94 (57%) in optB88-vdW and 1.76 (52%) in RPBE. Every one was too far uphill in every method, so the methods' spread doesn't show this error. VASP repeated three of them in all but RPBE, and was a further 0.05 to 0.36 eV uphill (2% to 13% of the error). In rev-vdW-DF2, 93 differences between them of over 0.3 eV (5.1 on average) were 15% off, and 95% had the right sign. So rev-vdW-DF2 missed our pass mark (0.5 eV and 15%). For 3 that burn two precursors' ligands, the mean absolute error was 5.53 eV (8.9% of the mean size) in rev-vdW-DF2, 4.46 (7.1%) in r²SCAN+rVV10, 5.67 (9.1%) in optB88-vdW and 4.88 (7.8%) in RPBE. So rev-vdW-DF2 missed our pass mark (the same).", "Against 15 barriers of small molecules on Ru, Rh, Ir and NiAl, derived from measurements (three are those of functionals that match molecular beams, one of them RPBE), the mean absolute error was 0.41 eV (46% of the mean size) in rev-vdW-DF2, 0.50 (55%) in r²SCAN+rVV10, 0.35 (39%) in optB88-vdW and 0.16 (18%) in RPBE. On average rev-vdW-DF2 put the 7 from the gas 0.56 eV (77%) too low, the 5 splittings on the surface 0.29 eV (31%) too low and the 3 recombinations 0.28 eV (22%) too high. In rev-vdW-DF2, 29 differences between them of over 0.2 eV (0.87 on average) were 58% off, and 86% had the right sign. So rev-vdW-DF2 missed our pass mark (0.2 eV and 25%, with differences under 50% off and 85% right in sign). RPBE met it. Trends between faces are barely tested. No measured case had a halogen, a precursor or a large ligand, or was on Mo or a silicide.", "Against 9 binding energies of H, O and small molecules on Ru, Rh and Ir, derived from measurements, the mean absolute error was 0.33 eV (29% of the mean size) in rev-vdW-DF2, 0.49 (43%) in r²SCAN+rVV10, 0.33 (29%) in optB88-vdW and 0.29 (25%) in RPBE. In rev-vdW-DF2, all of them were too strong. RPBE's error is mostly that of NH₃ and two alkanes, which it binds too weakly or not at all. In rev-vdW-DF2, 7 differences between them of over 0.2 eV (0.61 on average) were 25% off, and 100% had the right sign. So rev-vdW-DF2 missed our pass mark (0.2 eV and 25%, with differences under 50% off and 85% right in sign). Trends between faces are barely tested. No measured case had a halogen, a precursor or a large ligand, or was on Mo or a compound."], "this_network": {"fragments": 53, "steps": {"with a saddle": 78, "with no saddle on their lowest proposed path": 1}, "layers": 12}, "how_steps_are_given": "Each functional's list is the reaction energy and the barrier (electronic, in eV), and log10 of the rate constant per second at 200, 300 and 400 °C. All are for the bare face, and count from reactants that lie apart, so crowding changes them. A rate is the constant times each reactant's coverage, and a landing's is for one site at its dose's pressure. The bonds and the prefactor are rev-vdW-DF2's, and the prefactor goes with the electronic barrier at 300 °C. The lists of fastest steps rank only scissions, chosen transfers and desorption, and not additions or most other reverse steps, which may be faster.", "cycle": {"simulation": "rev-vdW-DF2's at 275 °C", "outcome": "self-limited growth", "its last cycle's balance for each Rh atom, to two figures, without traces but with side reactions, which an endless supply of gas can make huge": "Rh(C2H4)2(acac)(g) + 5.8 H2(g) → Rh(s) + 0.38 C2H4(g) + 2 CO(g) + 6.2 CH4(g)", "route": "One closed route along that cycle's net flows, for one unit of Rh. Others run beside it, so its net reaction needn't be the balance.", "net": {"reaction": "Rh(C2H4)2(acac)(g) + 13/2 H2(g) → Rh(s) + 2 CO(g) + 7 CH4(g)", "electronic energy, and free energy at 200, 300 and 400 °C with each gas at 1 bar, in eV": {"rev-vdW-DF2": [-4.59, -5.45, -5.76, -6.05], "r²SCAN+rVV10": [-5.0, -5.86, -6.18, -6.46], "optB88-vdW": [-4.58, -5.44, -5.75, -6.04], "RPBE": [-5.83, -6.69, -7.01, -7.3]}, "agreement": "The functionals agree on the sign at 300 °C, where they differ by up to 1.26 eV, or 20% of its mean size.", "by_other_methods": {"about": "Enthalpy at 298 K, partly from measurement. The gases and the solid's free atoms are in each method, in Gaussians, with rev-vdW-DF2's vibrations. The atoms condense by their elements' measured enthalpies of sublimation (CRC Handbook, 2000), and a compound forms from its elements in rev-vdW-DF2. It has no spin–orbit coupling, whose lowering of a heavy atom would put deposition further downhill. No rate or simulation uses it. Against the tabulated enthalpies of 12 reductions of gaseous halides and oxides by H₂, the mean absolute error was 0.46 eV (20% of the mean size) in ωB97M-V, 0.55 (23%) in ωB97M(2) and 0.35 (15%) in CCSD(T). So ωB97M-V missed our pass mark (0.5 eV and 15%). On the 26 reactions by which the slabs' methods were checked, the mean absolute error was 0.72 eV (21% of the mean size) in ωB97M-V, 0.85 (25%) in ωB97M(2) and 0.32 (9.4%) in CCSD(T). On the 3 that burn ligands, the mean absolute error was 1.68 eV (2.7% of the mean size) in ωB97M-V, 1.68 (2.7%) in ωB97M(2) and 0.32 (2.1%) in CCSD(T) (on the 1 that gave a value). No scored case had Rh or Ir.", "enthalpy_at_25_°C_eV": {"CCSD(T)": -5.21, "ωB97M-V": -5.61, "ωB97M(2)": -5.19}}}, "doses": [{"dose": "Rh(C2H4)2(acac)", "sum": "Rh(C2H4)2(acac)(g) → Rh(s) + 2 CO(g) + 13/2 H2(g) + 2 CHC* + 3 C*", "steps": [{"step": "Rh(C2H4)2(acac)(g) → Rh(C2H4)2(acac)*", "rev-vdW-DF2": [-3.04, 0.0, 3.7, 3.7, 3.6], "r²SCAN+rVV10": [-3.74, 0.0, 3.7, 3.7, 3.6], "optB88-vdW": [-2.97, 0.0, 3.7, 3.7, 3.6], "RPBE": [-0.08, 0.0, -2.0, -2.2, -2.3]}, {"step": "Rh(C2H4)2(acac)* → Rh(C2H4)(acac)* + C2H4*", "note": "Its top is the highest of several saddles.", "rev-vdW-DF2": [-0.91, 0.12, 11.8, 12.0, 12.2], "r²SCAN+rVV10": [-0.93, 0.16, 11.4, 11.7, 11.9], "optB88-vdW": [-0.92, 0.1, 12.0, 12.2, 12.4], "RPBE": [-1.07, 0.14, 11.7, 11.9, 12.1], "bonds_at_the_saddle": "Rh–C 2.13 Å", "log10_prefactor": 13.1}, {"step": "Rh(C2H4)(acac)* → Rh(C2H4)* + acac*", "rev-vdW-DF2": [0.17, 0.47, 8.1, 9.0, 9.6], "r²SCAN+rVV10": [0.22, 0.44, 8.4, 9.2, 9.8], "optB88-vdW": [0.16, 0.46, 8.3, 9.1, 9.7], "RPBE": [-0.02, 0.5, 7.7, 8.7, 9.3], "bonds_at_the_saddle": "Rh–O 2.85 Å", "log10_prefactor": 13.1}, {"step": "acac* → CH3C(O)CHC(CH2)O* + H*", "rev-vdW-DF2": [-0.43, 0.29, 10.1, 10.4, 10.6], "r²SCAN+rVV10": [-0.61, 0.18, 11.2, 11.3, 11.4], "optB88-vdW": [-0.36, 0.39, 9.0, 9.5, 9.8], "RPBE": [-0.03, 0.65, 6.2, 7.2, 7.9], "bonds_at_the_saddle": "C–H 1.43 Å", "log10_prefactor": 12.9}, {"step": "CH3C(O)CHC(CH2)O* → CH2C(O)CHC(CH2)O* + H*", "rev-vdW-DF2": [-0.44, 0.26, 11.3, 11.6, 11.8], "r²SCAN+rVV10": [-0.57, 0.2, 12.0, 12.2, 12.3], "optB88-vdW": [-0.39, 0.34, 10.5, 10.9, 11.2], "RPBE": [-0.29, 0.38, 10.1, 10.6, 10.9], "bonds_at_the_saddle": "C–H 1.41 Å", "log10_prefactor": 13.9}, {"step": "CH2C(O)CHC(CH2)O* → CH2C(O)CHC(CH)O* + H*", "rev-vdW-DF2": [0.24, 0.77, 6.3, 7.6, 8.4], "r²SCAN+rVV10": [0.24, 0.81, 6.0, 7.2, 8.1], "optB88-vdW": [0.32, 0.86, 5.4, 6.8, 7.8], "RPBE": [0.25, 0.78, 6.3, 7.5, 8.4], "bonds_at_the_saddle": "C–H 1.61 Å", "log10_prefactor": 14.3}, {"step": "CH2C(O)CHC(CH)O* → CH2C(O)CHC(C)O* + H*", "rev-vdW-DF2": [-0.04, 0.64, 8.2, 9.2, 9.9], "r²SCAN+rVV10": [-0.04, 0.69, 7.6, 8.7, 9.5], "optB88-vdW": [0.03, 0.71, 7.4, 8.6, 9.4], "RPBE": [-0.2, 0.48, 9.8, 10.6, 11.1], "bonds_at_the_saddle": "C–H 1.42 Å", "log10_prefactor": 14.8}, {"step": "CH2C(O)CHC(C)O* → CH2C(O)CHCO* + C*", "rev-vdW-DF2": [-1.03, 0.89, 4.2, 5.8, 6.9], "r²SCAN+rVV10": [-1.3, 0.89, 4.2, 5.8, 6.9], "optB88-vdW": [-0.93, 0.95, 3.6, 5.3, 6.5], "RPBE": [-0.67, 1.0, 3.0, 4.8, 6.1], "bonds_at_the_saddle": "C–C 1.82 Å", "log10_prefactor": 13.6}, {"step": "CH2C(O)CHCO* → CHC(O)CHCO* + H*", "rev-vdW-DF2": [0.38, 0.96, 4.5, 6.1, 7.2], "r²SCAN+rVV10": [0.39, 1.02, 3.9, 5.6, 6.7], "optB88-vdW": [0.45, 1.05, 3.6, 5.3, 6.5], "RPBE": [0.35, 0.94, 4.8, 6.3, 7.3], "bonds_at_the_saddle": "C–H 1.59 Å", "log10_prefactor": 14.5}, {"step": "CHC(O)CHCO* → CC(O)CHCO* + H*", "rev-vdW-DF2": [0.04, 0.68, 7.7, 8.8, 9.6], "r²SCAN+rVV10": [0.02, 0.72, 7.3, 8.5, 9.3], "optB88-vdW": [0.1, 0.74, 7.0, 8.3, 9.1], "RPBE": [-0.12, 0.53, 9.3, 10.1, 10.7], "bonds_at_the_saddle": "C–H 1.46 Å", "log10_prefactor": 14.8}, {"step": "CC(O)CHCO* → OCCHCO* + C*", "rev-vdW-DF2": [-0.56, 0.8, 5.5, 7.0, 8.0], "r²SCAN+rVV10": [-0.67, 0.82, 5.3, 6.8, 7.9], "optB88-vdW": [-0.52, 0.84, 5.2, 6.7, 7.8], "RPBE": [-0.46, 0.9, 4.5, 6.1, 7.3], "bonds_at_the_saddle": "C–C 2.14 Å", "log10_prefactor": 14.0}, {"step": "OCCHCO* → CHCO* + CO*", "rev-vdW-DF2": [-0.97, 0.23, 11.4, 11.8, 12.1], "r²SCAN+rVV10": [-0.96, 0.31, 10.6, 11.2, 11.5], "optB88-vdW": [-0.96, 0.26, 11.1, 11.6, 11.9], "RPBE": [-1.18, 0.07, 13.0, 13.1, 13.1], "bonds_at_the_saddle": "C–C 1.78 Å", "log10_prefactor": 13.9}, {"step": "Rh(C2H4)* → Rh* + C2H4*", "rev-vdW-DF2": [0.1, 8.7, 9.4, 9.8], "r²SCAN+rVV10": [0.07, 0.32, 9.3, 9.8, 10.2], "optB88-vdW": [0.1, 0.38, 8.6, 9.3, 9.7], "RPBE": [0.33, 0.65, 5.8, 6.9, 7.7], "bonds_at_the_saddle": "Rh–C 3.19 Å", "log10_prefactor": 12.6}, {"step": "C2H4* → CH2CH* + H*", "times": "2", "rev-vdW-DF2": [-0.2, 0.38, 10.0, 10.4, 10.7], "r²SCAN+rVV10": [-0.32, 0.3, 10.9, 11.2, 11.4], "optB88-vdW": [-0.06, 0.52, 8.5, 9.2, 9.7], "RPBE": [0.02, 0.57, 8.0, 8.8, 9.3], "bonds_at_the_saddle": "C–H 1.56 Å", "log10_prefactor": 13.8}, {"step": "CHCO* → CO* + CH*", "rev-vdW-DF2": [-1.21, 0.3, 10.0, 10.5, 10.9], "r²SCAN+rVV10": [-1.34, 0.27, 10.3, 10.7, 11.1], "optB88-vdW": [-1.17, 0.36, 9.4, 10.0, 10.4], "RPBE": [-1.23, 0.3, 10.0, 10.5, 10.8], "bonds_at_the_saddle": "C–C 1.59 Å", "log10_prefactor": 13.1}, {"step": "CH2CH* → C2H2* + H*", "times": "2", "rev-vdW-DF2": [-0.6, 0.1, 12.7, 12.8, 12.9], "r²SCAN+rVV10": [-0.66, 0.09, 12.8, 12.9, 12.9], "optB88-vdW": [-0.59, 0.12, 12.4, 12.6, 12.7], "RPBE": [-0.56, 0.12, 12.5, 12.6, 12.7], "bonds_at_the_saddle": "C–H 1.51 Å", "log10_prefactor": 13.6}, {"step": "C2H2* → CHC* + H*", "times": "2", "rev-vdW-DF2": [0.09, 6.3, 7.5, 8.4], "r²SCAN+rVV10": [-0.01, 0.75, 6.7, 7.9, 8.7], "optB88-vdW": [0.17, 0.86, 5.4, 6.9, 7.9], "RPBE": [0.16, 0.84, 5.7, 7.1, 8.1], "bonds_at_the_saddle": "C–H 1.54 Å", "log10_prefactor": 14.5}, {"step": "CO* → CO(g)", "times": "2", "rev-vdW-DF2": [2.12, 2.12, -6.1, -2.3, 0.3], "r²SCAN+rVV10": [2.33, 2.33, -8.4, -4.2, -1.3], "optB88-vdW": [2.06, 2.06, -5.5, -1.8, 0.7], "RPBE": [1.66, 1.66, -1.3, 1.7, 3.7], "log10_prefactor": 16.3}, {"step": "CH* → C* + H*", "rev-vdW-DF2": [-0.2, 0.64, 7.6, 8.6, 9.3], "r²SCAN+rVV10": [-0.31, 0.61, 8.0, 9.0, 9.6], "optB88-vdW": [-0.14, 0.74, 6.7, 7.8, 8.7], "RPBE": [-0.11, 0.73, 6.7, 7.9, 8.7], "bonds_at_the_saddle": "C–H 1.39 Å", "log10_prefactor": 14.3}, {"step": "2 H* → H2*, with no saddle by assumption", "times": "13/2", "note": "Many starts of H2* fell apart as they relaxed on the learned potential PET-MAD, so the simulation lets it split and rejoin with no saddle, beside any path that has one. DFT didn't test that.", "reaction_energy_eV": {"rev-vdW-DF2": 0.99, "r²SCAN+rVV10": 1.2, "optB88-vdW": 0.89, "RPBE": 0.8}}, {"step": "H2* → H2(g)", "times": "13/2", "rev-vdW-DF2": [0.05, 0.05, 11.3, 11.2, 11.2], "r²SCAN+rVV10": [0.08, 0.08, 11.0, 11.0, 11.0], "optB88-vdW": [0.07, 0.07, 11.1, 11.1, 11.1], "RPBE": [-0.05, 0.0, 12.4, 12.1, 11.9], "log10_prefactor": 11.7}, {"step": "Rh* → Rh(s)", "reaction_energy_eV": {"rev-vdW-DF2": -0.83, "r²SCAN+rVV10": -0.84, "optB88-vdW": -0.76, "RPBE": -0.67}}]}, {"dose": "H2", "sum": "13 H2(g) + 2 CHC* + 3 C* → 7 CH4(g)", "steps": [{"step": "H2(g) → H2*", "times": "13", "rev-vdW-DF2": [-0.05, 0.0, 5.8, 5.7, 5.7], "r²SCAN+rVV10": [-0.08, 0.0, 5.8, 5.7, 5.7], "optB88-vdW": [-0.07, 0.0, 5.8, 5.7, 5.7], "RPBE": [0.05, 0.05, 5.8, 5.7, 5.7]}, {"step": "CHC* → CH* + C*", "times": "2", "rev-vdW-DF2": [-0.84, 1.13, 1.2, 3.2, 4.6], "r²SCAN+rVV10": [-0.97, 1.11, 1.4, 3.4, 4.8], "optB88-vdW": [-0.72, 1.21, 0.3, 2.5, 4.0], "RPBE": [-0.74, 1.21, 0.4, 2.5, 4.1], "bonds_at_the_saddle": "C–C 1.92 Å", "log10_prefactor": 13.1}, {"step": "H2* → 2 H*, with no saddle by assumption", "times": "13", "note": "Many starts of H2* fell apart as they relaxed on the learned potential PET-MAD, so the simulation lets it split and rejoin with no saddle, beside any path that has one. DFT didn't test that.", "reaction_energy_eV": {"rev-vdW-DF2": -0.99, "r²SCAN+rVV10": -1.2, "optB88-vdW": -0.89, "RPBE": -0.8}}, {"step": "C* + H* → CH*", "times": "5", "rev-vdW-DF2": [0.2, 0.85, 4.3, 5.8, 6.9], "r²SCAN+rVV10": [0.31, 0.92, 3.6, 5.2, 6.4], "optB88-vdW": [0.14, 0.87, 4.0, 5.6, 6.7], "RPBE": [0.11, 0.84, 4.4, 5.9, 7.0], "bonds_at_the_saddle": "C–H 1.39 Å", "log10_prefactor": 13.3}, {"step": "CH* + H* → CH2*", "times": "7", "rev-vdW-DF2": [0.77, 4.3, 5.9, 7.0], "r²SCAN+rVV10": [0.81, 0.84, 3.8, 5.5, 6.7], "optB88-vdW": [0.76, 0.81, 4.3, 5.8, 6.9], "RPBE": [0.74, 0.77, 4.6, 6.1, 7.2], "bonds_at_the_saddle": "C–H 1.42 Å", "log10_prefactor": 12.8}, {"step": "CH2* + H* → CH3*", "times": "7", "rev-vdW-DF2": [0.22, 0.56, 6.2, 7.5, 8.3], "r²SCAN+rVV10": [0.33, 0.67, 5.1, 6.5, 7.5], "optB88-vdW": [0.08, 0.45, 7.4, 8.4, 9.2], "RPBE": [0.04, 0.42, 7.6, 8.6, 9.3], "bonds_at_the_saddle": "C–H 1.66 Å", "log10_prefactor": 12.4}, {"step": "CH3* + H* → CH4*", "times": "7", "rev-vdW-DF2": [0.12, 0.59, 7.1, 8.3, 9.2], "r²SCAN+rVV10": [0.27, 0.69, 6.1, 7.5, 8.4], "optB88-vdW": [0.0, 0.57, 7.4, 8.5, 9.3], "RPBE": [-0.28, 0.46, 8.5, 9.4, 10.1], "bonds_at_the_saddle": "C–H 1.53 Å", "log10_prefactor": 13.5}, {"step": "CH4* → CH4(g)", "times": "7", "rev-vdW-DF2": [0.15, 0.15, 11.0, 11.2, 11.2], "r²SCAN+rVV10": [0.22, 0.22, 10.3, 10.6, 10.7], "optB88-vdW": [0.2, 0.2, 10.6, 10.8, 10.9], "RPBE": [-0.13, 0.0, 13.0, 13.1, 13.1], "log10_prefactor": 12.5}]}]}, "competing_reactions": {"fastest_steps_of_each_reactant_and_ligand": {"Rh(C2H4)2(acac)*": [{"step": "Rh(C2H4)2(acac)* → Rh(C2H4)(acac)* + C2H4*", "values": "as above"}, {"step": "Rh(C2H4)2(acac)* → Rh(CH3C(O)CHC(CH2)O)(C2H4)2* + H*", "rev-vdW-DF2": [-0.5, 0.56, 8.1, 8.9, 9.5], "r²SCAN+rVV10": [-0.6, 0.5, 8.8, 9.4, 9.9], "optB88-vdW": [-0.47, 0.63, 7.3, 8.3, 8.9], "RPBE": [-0.35, 0.7, 6.7, 7.7, 8.5], "bonds_at_the_saddle": "C–H 1.49 Å", "log10_prefactor": 13.8}, {"step": "Rh(C2H4)2(acac)* → Rh(C2H4)2* + acac*", "note": "Its top is the highest of several saddles.", "rev-vdW-DF2": [-0.73, 5.9, 7.3, 8.3], "r²SCAN+rVV10": [-0.75, 0.91, 4.6, 6.3, 7.4], "optB88-vdW": [-0.7, 0.76, 6.3, 7.6, 8.6], "RPBE": [-0.92, 0.54, 8.6, 9.5, 10.2], "bonds_at_the_saddle": "Rh–O 3.25 Å", "log10_prefactor": 14.3}, {"step": "Rh(C2H4)2(acac)* → Rh(C2H4)2(acac)(g)", "rev-vdW-DF2": [3.04, 3.04, -12.9, -7.2, -3.1], "r²SCAN+rVV10": [3.74, 3.74, -20.3, -13.3, -8.4], "optB88-vdW": [2.97, 2.97, -12.1, -6.5, -2.6], "RPBE": [0.08, 0.08, 13.0, 13.1, 13.1], "log10_prefactor": 19.6}], "H2*": [{"step": "H2* → 2 H*", "note": "Its lowest proposed path had no saddle. Any further barrier is the height of a pose on that path over the lowest one.", "rev-vdW-DF2": [-0.99, 0.01, 12.6, 12.7, 12.8], "r²SCAN+rVV10": [-1.2, 0.03, 12.4, 12.5, 12.6], "optB88-vdW": [-0.89, 0.01, 12.6, 12.7, 12.8], "RPBE": [-0.8, 0.0, 13.0, 13.1, 13.1], "log10_prefactor": 12.8}, {"step": "H2* → H2(g)", "values": "as above"}], "C2H4*": [{"step": "C2H4* → CH2CH* + H*", "values": "as above"}, {"step": "C2H4* → C2H4(g)", "rev-vdW-DF2": [1.43, 1.43, 1.3, 3.9, 5.6], "r²SCAN+rVV10": [1.67, 1.67, -1.2, 1.8, 3.9], "optB88-vdW": [1.4, 1.4, 1.7, 4.2, 5.9], "RPBE": [0.66, 0.66, 9.5, 10.6, 11.4], "log10_prefactor": 16.5}, {"step": "C2H4* → 2 CH2*", "rev-vdW-DF2": [0.19, 1.16, 1.0, 3.0, 4.4], "r²SCAN+rVV10": [-0.02, 1.15, 1.1, 3.1, 4.5], "optB88-vdW": [0.45, 1.23, 0.2, 2.4, 3.9], "RPBE": [0.47, 1.29, -0.3, 1.9, 3.5], "bonds_at_the_saddle": "C–C 2.04 Å", "log10_prefactor": 13.2}], "acac*": [{"step": "acac* → CH3C(O)CHC(CH2)O* + H*", "values": "as above"}]}, "the_precursor_alone": {"about": "One dose and purge of the precursor on the clean face at 400 °C, in rev-vdW-DF2's simulation.", "gases_given_off_less_taken_up_per_nm2": {"H2(g)": 9.6, "CO(g)": 2.9, "Rh(C2H4)2(acac)(g)": -1.4, "C2H4(g)": 0.54}, "left_on_each_nm2": {"C*": 8.9}, "one_of_its_routes": "Rh(C2H4)2(acac)(g) → Rh(s) + 2 C2H4(g) + 2 CO(g) + 7/2 H2(g) + 3 C*", "steps": [{"step": "Rh(C2H4)2(acac)(g) → Rh(C2H4)2(acac)*", "values": "as above"}, {"step": "Rh(C2H4)2(acac)* → Rh(C2H4)(acac)* + C2H4*", "values": "as above"}, {"step": "Rh(C2H4)(acac)* → Rh(C2H4)* + acac*", "values": "as above"}, {"step": "acac* → CH3C(O)CHC(CH2)O* + H*", "values": "as above"}, {"step": "CH3C(O)CHC(CH2)O* → CH2C(O)CHC(CH2)O* + H*", "values": "as above"}, {"step": "CH2C(O)CHC(CH2)O* → CH2C(O)CHC(CH)O* + H*", "values": "as above"}, {"step": "CH2C(O)CHC(CH)O* → CH2C(O)CHC(C)O* + H*", "values": "as above"}, {"step": "CH2C(O)CHC(C)O* → CH2C(O)CHCO* + C*", "values": "as above"}, {"step": "CH2C(O)CHCO* → CHC(O)CHCO* + H*", "values": "as above"}, {"step": "CHC(O)CHCO* → CC(O)CHCO* + H*", "values": "as above"}, {"step": "CC(O)CHCO* → OCCHCO* + C*", "values": "as above"}, {"step": "OCCHCO* → CHCO* + CO*", "values": "as above"}, {"step": "Rh(C2H4)* → Rh* + C2H4*", "values": "as above"}, {"step": "CHCO* → CO* + CH*", "values": "as above"}, {"step": "C2H4* → C2H4(g)", "times": "2", "values": "as above"}, {"step": "CO* → CO(g)", "times": "2", "values": "as above"}, {"step": "CH* → C* + H*", "values": "as above"}, {"step": "2 H* → H2*, with no saddle by assumption", "times": "7/2", "values": "as above"}, {"step": "H2* → H2(g)", "times": "7/2", "values": "as above"}, {"step": "Rh* → Rh(s)", "values": "as above"}]}, "by_thermodynamics": {"about": "Each reactant's most favourable overall reaction by itself or with the film, whatever its rate, among the calculated solids and this network's gases, by rev-vdW-DF2's free energy at 300 °C.", "Rh(C2H4)2(acac)": {"reaction": "Rh(C2H4)2(acac)(g) → Rh(s) + 17/4 C(s) + CO2(g) + 15/4 CH4(g)", "electronic energy, and free energy at 200, 300 and 400 °C with each gas at 1 bar, in eV": {"rev-vdW-DF2": [-3.92, -6.36, -6.82, -7.26], "r²SCAN+rVV10": [-3.89, -6.33, -6.79, -7.23], "optB88-vdW": [-3.87, -6.32, -6.78, -7.22], "RPBE": [-3.81, -6.25, -6.71, -7.15]}, "agreement": "The functionals agree on the sign at 300 °C, where they differ by up to 0.11 eV, or 2% of its mean size."}, "H2": "none"}, "decomposition_in_the_gas": {"method": "Single points in Gaussian bases in our DFT code, on PBE0-D3(BJ) structures, for the single steps that a search with the learned potential OrbMol-v2 found likeliest. Saddles have transition-state theory's rates, and bonds that break without one a ceiling, from rejoining at every collision. The rates are for 10 Pa of the vapour in 100 Pa of N2, and are forward ones alone, so less is lost where the products rejoin. Surfaces, chains and routes of several steps aren't counted, and can be far faster. Against 5 measured rates of silanes' and aluminium alkyls' eliminations at high pressure, the rates were off by a mean factor of 18.1 in ωB97M-V, 19.8 in PBE0-D3(BJ) and 86.0 in r²SCAN-D4. As free-energy barriers, in ωB97M-V, 8 differences between them of over 0.2 eV (0.68 on average) were 29% off, and 100% had the right sign. So ωB97M-V missed our pass mark (tenfold, with differences under 50% off and 85% right in sign). No transition metal's rate was checked, nor the slowing at low pressure. These rates aren't in the simulation.", "Rh(C2H4)2(acac)": {"fastest_at_400_°C": "Rh(C2H4)2(acac) → Rh(C2H4)(acac) + C2H4", "log10 of a ceiling on the calculated channels' forward rate per second at 200, 300 and 400 °C": {"ωB97M-V": [1.4, 4.4, 6.1], "PBE0-D3(BJ)": [0.0, 3.3, 5.5], "r²SCAN-D4": [-1.6, 2.0, 4.5], "ωB97M(2)": [-1.4, 2.2, 4.6], "CCSD(T)": [-1.0, 2.5, 4.9]}}, "H2": {"fastest_at_400_°C": "H2 → 2 H", "log10 of a ceiling on the calculated channels' forward rate per second at 200, 300 and 400 °C": {"ωB97M-V": [-39.8, -31.6, -25.8], "PBE0-D3(BJ)": [-38.0, -30.1, -24.5], "r²SCAN-D4": [-39.4, -31.3, -25.6], "ωB97M(2)": [-39.8, -31.6, -25.8], "CCSD(T)": [-40.2, -31.9, -26.1]}}}}, "simulated_growth": {"about": "Simulated every 25 °C. Growth is the metal's atoms a nm² in the last cycle, and counts from 0.15. It's unlimited, as in chemical vapour deposition, if it's over 30 or if a dose of the precursor by itself still deposits over a quarter as much after 200 to 1,900 s of it, on the shared steps, which lack any traps or routes that this cycle's add. That deposit may then still be changing, by tenfold or more. What one reactant deposits otherwise is named at about that share, and etching is a net loss of the metal. Such rates assume an endless supply of gas. Self-limited growth needn't be saturated, since the cycle may clear the residues that stop a reactant by itself. A window is where growth is self-limited, the metal's share of the deposit is within 9 at.% of the film's, the precursor doesn't go on depositing with its residues, and no foreign solid is named. One is named only if it's favoured at the end of every dose (in unlimited growth, of the precursor's), among the elements and the incomplete set of compounds, nearly all binary, that were calculated. The face also has to hold over one atom a nm² of each of its foreign elements, even if only in whole ligands, so a solid may be favoured within a window too. Of several, the one that gains most for each of its atoms is named, though another may be more stable. All four functionals put every checked deposition from a halide, a carbonyl or RuO4 too far uphill, by about half of its enthalpy's mean size, so a lack of growth, or etching, may be false even where they agree.", "doubt": "The precursor's carbon has no sink in the model's main runs, so any that stays shuts the face, and limits the growth by assumption. A lack of deposition by the precursor alone, or a window's upper end, is therefore no sign that it's stable. In the other limit, if its carbon can also become graphite with no barrier, which may be too easy, the precursor alone first goes on depositing at 175 °C in rev-vdW-DF2. Only bare C atoms and chains become graphite, so any other fragments can jam the face, and delay that by over 100 K. Whether rev-vdW-DF2 has a window rests on which adsorbates are assumed to crowd each other.", "rev-vdW-DF2": {"outcomes": {"50 to 75 °C": "no growth of Rh, with solid C favoured", "100 to 200 °C": "no growth of Rh", "225 to 300 °C": "self-limited growth", "325 to 650 °C": "no growth of Rh"}, "°C": [100, 150, 200, 250, 300, 350, 400], "Rh in a cycle": [0.0064, 0.041, 0.12, 0.18, 0.17, 0.14, 0.12], "Rh from the precursor alone, with no sink for its carbon": [0, 0, 0, 0, 0, 0, 0], "Rh from the precursor alone, if its residues can form solids, and its carbon graphite, with no barrier": [0.0074, 0.067, 3.6, 60, 470, 2500, 12000], "still_changing_in_the_last_cycle": "50 °C", "C left in broken ligands by its first dose": [15, 15, 12, 10, 9.5, 9.2, 8.9], "at_200_°C_where_the_cycles_give_no_growth": {"left_on_each_nm2": {"C*": 6.5}, "most_limiting_step": "CH3* + H* → CH4*, in the dose and purge of H2. Its barrier on the bare face is 0.59 eV. Made ten times faster both ways, it raises the growth a few cycles later from 0.12 to 0.52, the most of 21 tried that pile up no residue. Over the last 20 of 200 more cycles the mean growth is 0.52 with that haste, and 0.12 without."}}, "r²SCAN+rVV10": {"outcomes": {"50 °C": "no growth of Rh", "75 °C": "no growth of Rh, with solid C favoured", "100 to 175 °C": "no growth of Rh", "200 to 600 °C": "self-limited growth", "625 to 650 °C": "no growth of Rh"}, "°C": [100, 150, 200, 250, 300, 350, 400], "Rh in a cycle": [0.0061, 0.021, 0.19, 0.39, 0.49, 0.49, 0.38], "Rh from the precursor alone, with no sink for its carbon": [0, 0, 0, 0, 0, 0, 0], "Rh from the precursor alone, if its residues can form solids, and its carbon graphite, with no barrier": [0, 0.011, 0.34, 6.9, 88, 840, 4500], "still_changing_in_the_last_cycle": "75 °C", "C left in broken ligands by its first dose": [15, 15, 15, 12, 10, 9.4, 9.0], "at_175_°C_where_the_cycles_give_no_growth": {"left_on_each_nm2": {"CO*": 3.7, "C*": 3.7, "H*": 0.78, "CHC*": 0.5}, "most_limiting_step": "None was confirmed. Making CO* → CO(g) ten times faster both ways raises the growth a few cycles later from 0.077 to 0.12, the most of 18 tried that pile up no residue, but that gain fades. Over the last 20 of 200 more cycles the mean growth is 0.11 with that haste, and 0.076 without. No other step was followed so long."}}, "optB88-vdW": {"outcomes": {"50 to 100 °C": "no growth of Rh, with solid C favoured", "125 °C": "no growth of Rh", "150 °C": "no growth of Rh, with solid C favoured", "175 to 550 °C": "self-limited growth, with solid C favoured", "575 to 650 °C": "no growth of Rh, with solid C favoured"}, "°C": [100, 150, 200, 250, 300, 350, 400], "Rh in a cycle": [0.092, 0.14, 0.43, 0.56, 0.56, 0.43, 0.33], "Rh from the precursor alone, with no sink for its carbon": [0, 0, 0, 0, 0, 0, 0], "Rh from the precursor alone, if its residues can form solids, and its carbon graphite, with no barrier": [0.0072, 0.27, 6.8, 160, 1400, 8300, 35000], "earlier_cycles_that_did_grow_where_the_last_doesn't,_if_ten_or_more": {"150 °C": 12}, "C left in broken ligands by its first dose": [15, 15, 12, 11, 10, 9.4, 9.0], "at_150_°C_where_the_cycles_give_no_growth": {"left_on_each_nm2": {"CHC*": 4.0, "C*": 1.6, "CO*": 1.5}}}, "RPBE": {"outcomes": {"50 to 650 °C": "no growth of Rh"}, "°C": [100, 150, 200, 250, 300, 350, 400], "Rh in a cycle": [0, 0, 0, 0, 0, 0, 0], "Rh from the precursor alone, with no sink for its carbon": [0, 0, 0, 0, 0, 0, 0], "Rh from the precursor alone, if its residues can form solids, and its carbon graphite, with no barrier": [0, 0, 0, 0, 0, 0, 0], "C left in broken ligands by its first dose": [0.1, 0.082, 0.064, 0.041, 0.039, 0.039, 0.039], "at_400_°C_where_the_cycles_give_no_growth": {"left_on_each_nm2": {"C*": 1.6}, "most_limiting_step": "The face is still slowly filling with C, of which the doses remove less than they bring."}}, "rev-vdW-DF2, if every adsorbate crowds every other": {"50 to 150 °C": "no growth of Rh, with solid C favoured", "175 to 225 °C": "self-limited growth, with solid C favoured", "250 to 350 °C": "no growth of Rh, with solid C favoured", "375 to 650 °C": "no growth of Rh"}}, "one_simulated_cycle": {"about": "Cycle 7 of rev-vdW-DF2's simulation at 275 °C, on each nm². Only the largest amounts are given.", "doses": [{"dose": "Rh(C2H4)2(acac)", "gases_given_off_less_taken_up": {"H2(g)": 1.1, "Rh(C2H4)2(acac)(g)": -0.18, "C2H4(g)": 0.051}, "left_after_its_purge": {"C*": 6.8, "CHC*": 0.28}}, {"dose": "H2", "gases_given_off_less_taken_up": {"H2(g)": -2.2, "CH4(g)": 1.1, "C2H4(g)": 0.018}, "left_after_its_purge": {"C*": 6.2}}]}, "simulated_window_up_to_400_°C": {"rev-vdW-DF2": "225 to 300 °C", "r²SCAN+rVV10": "200 to 400 °C", "optB88-vdW": "none", "RPBE": "none", "agreement": "The functionals disagree on whether there is one.", "rev-vdW-DF2, if every adsorbate crowds every other": "none", "what the precursor's own deposition leaves of each window if its carbon can also become graphite with no barrier": {"rev-vdW-DF2": "none", "r²SCAN+rVV10": "none"}, "caveat": "Within rev-vdW-DF2's window, a long dose of the precursor by itself favours solid C. It might go on decomposing on that solid, which the model can't show, so a real window may end far lower.", "solids_within_a_cycle": "At 275 °C rev-vdW-DF2 favours solid C after Rh(C2H4)2(acac), by 0.66 eV an atom. The model keeps such atoms on top, for another dose to remove, so a real film may be less pure, or that solid.", "self-limited growth, without the window's other conditions": {"rev-vdW-DF2": "225 to 300 °C", "r²SCAN+rVV10": "200 to 400 °C", "optB88-vdW": "175 to 400 °C", "RPBE": "none"}}}